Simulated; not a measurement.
{"formula": "Ba3YTe4", "space_group": "Cmmm", "property": "relaxed structure and formation energy", "method": {"name": "r²SCAN+rVV10", "program": "dft"}, "notes": ["A learned potential took the relaxation's first steps, and DFT finished it. No distortion of lower symmetry was looked for, except any that an order of spins or orbitals brings, so the crystal may be unstable against one.", "The values with spin–orbit coupling rest on a further run, with no atom moved. All the others leave it out.", "The hull is built from a list of measured and predicted phases of these elements, in the same method. Most of those were relaxed by a learned potential and then loosely by DFT, which in a few left the potential's cell as it was.", "In our tests the cohesive energies of 22 transition metals missed by 0.4 eV per atom on average, and a compound carries its elements' errors in proportion.", "The states at the Fermi level are averaged over about 0.1 eV.", "A label such as Ba1 counts that element's sites, in the structure's order.", "The formation energy is relative to bcc Ba, hcp Y (ferromagnetic in r²SCAN+rVV10, unlike the real metal; the moments lower that metal by about 40 meV per Y atom) and trigonal Te.", "Our list of phases has no other structure of this formula, so none was compared."], "structure": {"cell": {"a": 9.643, "b": 13.522, "c": 4.742}, "sites": [["Ba", "2a", 0, 0, 0], ["Ba", "4f", 0.25, 0.25, 0.5], ["Y", "2b", 0.5, 0, 0], ["Te", "4h", 0.276, 0, 0.5], ["Te", "4i", 0, 0.2654, 0]], "relaxed_in": "r²SCAN+rVV10", "before_relaxation": {"source": "a calculated one from the Alexandria database", "space_group": "Cmmm", "cell": {"a": 9.728, "b": 13.637, "c": 4.786}, "sites": [["Ba", "2a", 0, 0, 0], ["Ba", "4f", 0.25, 0.25, 0.5], ["Y", "2b", 0.5, 0, 0], ["Te", "4h", 0.2768, 0, 0.5], ["Te", "4i", 0, 0.2662, 0]]}}, "values": {"formation_energy_eV_per_atom": -1.928, "energy_above_hull_meV_per_atom": 52, "cohesive_energy_eV_per_atom": 4.56, "band_gap_eV": 0.0, "states_at_fermi_level_per_eV_per_atom": 0.31, "unenhanced_sommerfeld_coefficient_mJ_per_K2_per_mol_of_atoms": 0.73, "density_g_per_cm3": 5.43, "volume_Å3_per_atom": 38.64, "magnetic_order": "none", "formation_energy_with_spin_orbit_eV_per_atom": -1.921, "band_gap_with_spin_orbit_eV": 0.0, "states_at_fermi_level_with_spin_orbit_per_eV_per_atom": 0.31, "dimensions_of_bonding": 3, "is_polar": false, "nearest_neighbours_Å": {"Y–Te": 3.17, "Ba–Te": 3.39}, "neighbours": {"Ba1": "6 Te (4 at 3.56 and 2 at 3.59 Å) [BaTe₆ octahedron, angles 83 to 97°]", "Ba2": "6 Te at 3.39 Å [BaTe₆ octahedron, angles 83 to 97°]", "Y": "6 Te (2 at 3.17 and 4 at 3.21 Å) [YTe₆ octahedron, angles 85 to 95°]", "Te1": "2 Y at 3.21 Å and 4 Ba (2 at 3.39 and 2 at 3.56 Å)", "Te2": "1 Y at 3.17 Å and 5 Ba (4 at 3.39 and 1 at 3.59 Å)"}, "lowest_mixture_of_other_formulas": [{"formula": "BaTe", "space_group": "Fm-3m", "share_of_atoms": 0.75, "formation_energy_eV_per_atom": -2.114, "structure_is_from": "the Materials Project"}, {"formula": "YTe", "space_group": "P6_3/mmc", "share_of_atoms": 0.25, "formation_energy_eV_per_atom": -1.578, "structure_is_by_analogy": true}], "energy_above_that_mixture_meV_per_atom": 52}, "notes_on_the_results": {"notes": ["Through its 6 Te, Ba1 shares edges with 10 Ba and 2 Y, and corners with 6 Y. Through its 6 Te, Ba2 shares edges with 8 Ba and 4 Y, and corners with 6 Ba (Ba–Te–Ba 172 to 173°). Through its 6 Te, Y shares edges with 10 Ba and 2 Y, and corners with 6 Ba.", "The YTe in the mixture lies 35 meV per atom below a measured form, which is in space group Fm-3m (COD 9008769).", "No lower state came from starting with parallel or opposed spins. The first, coarse run had moments, which died in the relaxation."], "on_the_method": {"known_error": "On compounds with a large volume per atom in our tests, it missed measured formation enthalpies by 0.06 eV per atom and volumes by 1.7% on average. Its competing phases and elements may have used any of our builds. Put on one zero, their energies agreed within 0.13 meV per atom in nine of ten, but about one magnetic run in fifty ended in another state."}}, "run_times": {"relaxation_and_ground_state": ["The learned potential PET-MAD, first guess at the structure, which DFT may not use (8 atoms): 17 s on 4 vCPUs (Intel Xeon).", "r²SCAN+rVV10 single point, 7 runs (8 atoms): from 10 s (120 k-points, light settings) to 16 s (120 k-points, spin-polarised, light settings) on 4 vCPUs, summing to 89 s.", "r²SCAN+rVV10 single point, 4 runs (16 atoms, spin-polarised, light settings): from 8 s (4×4×4 k-mesh) to 13 s (60 k-points) on 16 vCPUs (AMD EPYC), summing to 43 s.", "r²SCAN+rVV10 relaxation, 3 runs (8 atoms): from 12 s (300 k-points, 4 steps) to 14 s (120 k-points, spin-polarised, 5 steps) on 16 vCPUs (AMD EPYC), summing to 39 s.", "r²SCAN+rVV10 single point with band energies (8 atoms, 144 k-points, bands at 142 k-points): 9 s on 16 vCPUs (AMD EPYC).", "r²SCAN+rVV10 single point with density of states (8 atoms, 54 k-points, 432-point k-mesh for the density of states): 9 s on 16 vCPUs (AMD EPYC).", "r²SCAN+rVV10+SOC single point with density of states (8 atoms, 54 k-points, 432-point k-mesh for the density of states): 23 s on 16 vCPUs (AMD EPYC).", "Together these used 40 vCPU-minutes."]}}